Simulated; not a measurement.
{"property": "capture of carriers at a defect's level", "host": "monoclinic HfO₂", "formula": "HfO2", "space_group": "P2_1/c", "defect": "C on a site of O next to an interstitial F", "symbol": "C_O–F_i", "level": "(0/-1)", "lies_on": "site 1 of O's 2 kinds (4 Hf at a mean 2.20 Å in the crystal)", "method": "Every value is calculated by DFT, and not measured, in our plane-wave PAW DFT code. Each is under its method's name: the screened hybrid HSE06; DD-r²SCAN, which is r²SCAN with a share of 1/ε∞ = 0.22 of unscreened exact exchange; the middle-range hybrid HISS; or plain r²SCAN, whose gap is too narrow. The cell has 144 sites, on r²SCAN's lattice, with one mean-value k-point and smooth cutoffs centred on 510 eV (HSE06 and HISS) and 570 eV (DD-r²SCAN and r²SCAN). Each charge's start came from a search of many sites, shapes and spins in r²SCAN and HSE06, on an earlier build. HSE06 relaxed those starts. To find two states that a downhill path joins, one charge's structure is then given the other charge and relaxed. Each method relaxed both states at those spins, and followed each along the line through the minima, with closed shells kept unpolarised. Lower electronic states were searched for at both minima's structures, and not at the other points. The points take a looser SCF tolerance than the default, which moved a test's energy by under 0.2 meV. Where the carrier leaves its orbital on the defect, the difference of the two curves is extended as a straight line. Levels have Kumagai and Oba's correction (Phys. Rev. B 89, 195205), and count from that method's own band edges. The ions beyond the cell are added, as a second vibration that a point charge displaces, to the relaxation energies, Huang–Rhys factors, light, barriers and cross-sections. Cross-sections follow Alkauskas, Yan and Van de Walle (Phys. Rev. B 90, 075202), on each method's anharmonic curves. All take HSE06's electron–phonon coupling with the bands within 26 meV of the edge, uncorrected for the cell's charge, and a point charge's Sommerfeld factor at HSE06's harmonic mean mass. That analysis is by our own code. There is no spin–orbit coupling, dispersion term, vibrational entropy or narrowing of the gap by vibrations.", "lab_check": {"result": "This kind missed most of the marks that were set before it was compared with measurements. Only its levels passed. The figures are HSE06's, mostly for Si, Ge and GaN, and no gate oxide or silicon nitride was checked.", "levels": "Passed in HSE06 and DD-r²SCAN, and missed in the other two. 55 of 57 were found, and missed by 0.13 eV on average (10% of the gap), and by up to 0.67. DD-r²SCAN's missed by 0.13, HISS's by 0.18 and r²SCAN's by 0.28. Differences within a host missed by 0.14 eV, which is 90% of their mean size, though those over 0.2 eV had the right sign in 93% of pairs. The only three in oxides (Ga₂O₃ and ZnO) were all about 0.4 eV too shallow (34 to 71% of their depth). HSE06's gaps of GaN and AlN are 8% too narrow, and the other hybrids' 5 to 16% too wide. Oxides' gaps may be further off.", "relaxation_energies": "Missed. 20 were too large by 0.17 eV on average (53% of the measured mean), as an offset and not a factor, and the other hybrids' were larger still. In GaN about 0.07 eV of that comes from how the measured ones are defined. Changes within a host were good to 28%, and those over 0.1 eV had the right sign in 96% of pairs. Ten phonon energies were 37% too low, largely as they leave out the ions beyond the cell.", "light": "Missed. All 16 energies were too low, by 0.45 eV on average (17%; DD-r²SCAN's missed by 12% and HISS's by 11%) and by up to 1.3 in ZnO, though changes over 0.2 eV within a host all had the right sign. Ten widths in GaN were within 11% on average, but their order was unreliable.", "cross_sections": "Missed badly. 30 of 44 got a value. The 16 that release under three times their relaxation energy were off by a median factor of 10, and by up to 10⁵. The other 14 were off by a median factor of about 6,000, and by up to 10¹⁰ or more, nearly all too low, as were all 7 at attractive centres.", "barriers": "Missed. The cross-sections' own had a value for only 11, which missed by 0.02 eV on average, or as much as their size. Of the 16 classical barriers on the curves, 8 were under 0.1 eV, and the rest were 0.12 to 2.3 eV. So a high barrier or a small cross-section here doesn't show that the real capture is slow."}, "known_error": "A random sample, of 69 levels of 25 defects, was repeated in HSE06 in a cell about twice as large, at one k-point. In gaps over 2 eV the levels moved by 0.3% of the gap on average, the relaxation energies by 1.5% of their mean and the barriers by 5% of theirs. In narrower gaps those were 1.3%, 7% and 27%, the last mostly in a few cases. Cross-sections typically moved under twofold, but at worst by over 10⁵ (in Ge). By the later, fuller set of those repeats, about one in nine distances between the minima, and one in seven Huang–Rhys factors, moved by 10% or more. Searching 26 crossings in all coordinates changed their barriers by about 20% of their mean, and lowered 5 by over 0.1 eV. In a small cell, VASP's HSE06 repeated 172 sums of the two relaxation energies to 0.3% of their mean in the wider gaps, and to 0.5% in the narrower. In one more it ended in another electronic state, and was 55% higher. A barrier that rests on an extended curve is rough. Searching 61 defects again, with three times the random moves, found a lower state at 7 of their 183 stable charges (4%).", "definitions": "Q is the mass-weighted distance along the straight line from the higher charge's minimum (x = 0) to the lower's (x = 1). A charge's relaxation energy is its energy at the other's structure above its own minimum. Its phonon energy is from the cell's curvature along Q about that minimum, and its Huang–Rhys factor counts the phonons in its relaxation. A barrier on the curves is the least classical energy at which the two states meet, with the carrier at its band's edge. Tunnelling or a crossing off the line can make a real activation energy far lower, and a repulsive centre's field adds to it. Marcus's is (released − λ)²/4λ, for the mean relaxation energy λ, where the two are within twofold. A capture is inverted if it releases more than the final charge's relaxation energy. Light's energies are vertical ones, between the level and that band's edge. They're given where they lie in the gap and both charges keep the carrier on the defect, and don't show that it glows. A width is at half height, for a Gaussian. It takes one vibration along the line for all those in the cell, and so is narrower than they would give wherever soft and stiff ones both take part. A cross-section is for direct capture by many phonons alone, into one final structure, and is the coefficient over √(3kT/m), with the density-of-states mass. It leaves out capture through excited or hydrogen-like states, other vibrations, Auger capture and light, so a real one can be far larger. The carrier is taken to be in its band, though many oxides trap holes by themselves. A host's atom between the sites, with an empty site beside it, has sometimes just swung aside by about 1 Å, with its bonds whole. A small v is a vacancy.", "notes_with_values_in_HSE06_unless_they_name_another_method": ["In this host HSE06 traps a hole with no defect, about 0.11 eV from its band's edge. So a defect binds one only by as much as its level is deeper than that.", "Some of these results are doubtful; see the notes after them."], "band_gap_eV": {"HSE06": 5.72, "DD-r²SCAN": 6.58, "HISS": 6.58, "r²SCAN": 4.59}, "level_above_valence_band_eV": {"HSE06": 2.71, "DD-r²SCAN": 3.22, "HISS": 3.34, "r²SCAN": 1.98}, "distance_between_the_minima_u½Å": {"HSE06": 2.88, "DD-r²SCAN": 2.92, "HISS": 2.94, "r²SCAN": 2.83}, "longest_move_of_an_atom_Å": {"HSE06": 0.16, "DD-r²SCAN": 0.16, "HISS": 0.16, "r²SCAN": 0.16}, "part_of_each_relaxation_energy_from_ions_beyond_the_cell_eV": 0.28, "states": [{"charge": 0, "net_spin_μB": 1, "structure_in_HSE06": "One C lies on a 4-fold site of O, with 1 O at 1.37 Å and 4 Hf at 2.20 to 2.37 Å. One O lies between the sites, with 1 C at 1.37 Å, 3 Hf at 2.15 to 2.22 Å, 1 F at 2.23 Å and 2 O at 2.29 to 2.47 Å. One F lies 0.92 Å from a 3-fold site of O, with 3 Hf at 2.14 to 2.77 Å and 5 O at 2.23 to 2.62 Å.", "relaxation_energy_eV": {"HSE06": 1.13, "DD-r²SCAN": 1.17, "HISS": 1.21, "r²SCAN": 1.05}, "phonon_energy_meV": {"HSE06": 29, "DD-r²SCAN": 29, "HISS": 30, "r²SCAN": 28}, "Huang_Rhys_factor": {"HSE06": 32.0, "DD-r²SCAN": 34.0, "HISS": 35.0, "r²SCAN": 30.0}}, {"charge": -1, "net_spin_μB": 0, "structure_in_HSE06": "One C lies on a 4-fold site of O, with 1 O at 1.46 Å and 4 Hf at 2.14 to 2.24 Å. One O lies between the sites, with 1 C at 1.46 Å, 3 Hf at 2.09 to 2.19 Å, 1 F at 2.26 Å and 2 O at 2.32 to 2.43 Å. One F lies 0.96 Å from a 3-fold site of O, with 3 Hf at 2.15 to 2.73 Å and 6 O at 2.26 to 2.77 Å.", "relaxation_energy_eV": {"HSE06": 1.16, "DD-r²SCAN": 1.2, "HISS": 1.25, "r²SCAN": 1.1}, "phonon_energy_meV": {"HSE06": 30, "DD-r²SCAN": 31, "HISS": 31, "r²SCAN": 30}, "Huang_Rhys_factor": {"HSE06": 32.0, "DD-r²SCAN": 33.0, "HISS": 34.0, "r²SCAN": 31.0}}], "electron_capture": {"reaction": "C_O–F_i(0) + e⁻ → C_O–F_i(-1)", "centre": "neutral", "energy_released_eV": {"HSE06": 3.01, "DD-r²SCAN": 3.36, "HISS": 3.23, "r²SCAN": 2.6}, "Marcus's_barrier_eV": {"HSE06": 0.76, "DD-r²SCAN": 1.0, "HISS": 0.81, "r²SCAN": 0.54}, "emitted_light_eV": {"HSE06": 1.85, "DD-r²SCAN": 2.16, "HISS": 1.98, "r²SCAN": 1.5}, "its_width_at_0_K_eV": {"HSE06": 0.52, "DD-r²SCAN": 0.53, "HISS": 0.54, "r²SCAN": 0.51}, "absorbed_light_that_frees_the_carrier_eV": {"HSE06": 4.14, "DD-r²SCAN": 4.53, "HISS": 4.44, "r²SCAN": 3.65}, "direct_multiphonon_cross_section_at_300_K_cm²": {"HSE06": 2.6e-22, "DD-r²SCAN": 1.7e-24, "HISS": 6.3e-23, "r²SCAN": 3.6e-20}, "its_range_among_the_hybrids_in_decades": 2.2, "in_HSE06": {"coupling_eV_per_u½Å": 0.019, "coupling_taken_at": "C_O–F_i(-1)", "Sommerfeld_factor_at_300_K": 1.0, "coefficient_at_300_K_cm³_per_s": 2.4e-15, "cross_section_cm²": {"150 K": 1.3e-23, "450 K": 4.7e-21}, "its_activation_energy_near_300_K_eV": 0.16}}, "hole_capture": {"reaction": "C_O–F_i(-1) + h⁺ → C_O–F_i(0)", "centre": "attractive", "energy_released_eV": {"HSE06": 2.71, "DD-r²SCAN": 3.22, "HISS": 3.34, "r²SCAN": 1.98}, "barrier_rests_on_an_extended_curve_in": "HSE06, DD-r²SCAN and HISS", "Marcus's_barrier_eV": {"HSE06": 0.53, "DD-r²SCAN": 0.87, "HISS": 0.91, "r²SCAN": 0.19}, "emitted_light_eV": {"HSE06": 1.58, "DD-r²SCAN": 2.05, "HISS": 2.13, "r²SCAN": 0.93}, "its_width_at_0_K_eV": {"HSE06": 0.51, "DD-r²SCAN": 0.52, "HISS": 0.53, "r²SCAN": 0.49}, "absorbed_light_that_frees_the_carrier_eV": {"HSE06": 3.87, "DD-r²SCAN": 4.42, "HISS": 4.59, "r²SCAN": 3.08}, "doubts_on_the_cross_section": "An attractive centre often captures much faster through its hydrogen-like states.", "direct_multiphonon_cross_section_at_300_K_cm²": {"HSE06": 2.2e-20, "DD-r²SCAN": 8e-24, "HISS": 3.1e-24, "r²SCAN": 8.1e-17}, "its_range_among_the_hybrids_in_decades": 3.9, "in_HSE06": {"coupling_eV_per_u½Å": 0.0068, "coupling_taken_at": "C_O–F_i(0)", "Sommerfeld_factor_at_300_K": 15.0, "coefficient_at_300_K_cm³_per_s": 1.5e-13, "cross_section_cm²": {"150 K": 3.9e-21, "450 K": 1.6e-19}, "its_activation_energy_near_300_K_eV": 0.11}}, "agreement_between_methods": {"the_level_lies": {"in the gap's lower half": "HSE06, DD-r²SCAN and r²SCAN", "in the gap's upper half": "HISS"}, "the_lower_barrier_on_the_curves_is": {"the hole's": "HSE06 and r²SCAN", "neither, within 0.05 eV or both too high": "DD-r²SCAN", "the electron's": "HISS"}, "the_electron's_capture_is": {"inverted": "HSE06, DD-r²SCAN, HISS and r²SCAN"}, "the_hole's_capture_is": {"inverted": "HSE06, DD-r²SCAN, HISS and r²SCAN"}, "range_of_λ_among_the_hybrids_as_percent_of_its_mean": 7}, "atoms_in_HSE06": {"orbital_that_takes_the_carrier": "By Löwdin's projections at x = 0.5 and one k-point, which can make like atoms differ, it has 44% on C1 (mostly p), 12% on O1 (mostly p), 9% on Hf3 (mostly d) and 8% on Hf5 (mostly d), and 1% on the half of the atoms that is furthest from the defect.", "bonds_and_near_distances_that_change_most_Å_from_0_to_-1": ["Hf3–C1 2.371 → 2.229", "Hf6–F1 2.979 → 2.894", "Hf5–C1 2.326 → 2.241", "C1–O1 1.372 → 1.457", "Hf5–O1 2.218 → 2.139", "Hf4–O8 2.130 → 2.203"], "columns": "atom | place at x = 0, in Å from the defect's middle | move to x = 1, in Å | moments at x = 0 and 1, in μB | Bader charges likewise", "nearest_atoms": ["O1 | 0.40 -0.56 -0.28 | -0.05 -0.06 -0.14 | 0.17 0.00 | -1.22 -1.18", "F1 | -1.62 0.38 -0.27 | -0.03 0.02 0.07 | 0.01 0.00 | -0.81 -0.82", "Hf1 | -2.81 -1.35 -0.65 | 0.01 0.00 0.01 | 0.00 0.00 | 2.78 2.78", "Hf2 | -0.26 -0.97 1.73 | 0.03 0.01 -0.06 | 0.04 0.00 | 2.64 2.62", "Hf3 | 0.18 1.37 -1.22 | 0.02 -0.03 0.09 | 0.08 0.00 | 2.73 2.68", "Hf4 | 1.94 1.67 1.99 | -0.04 -0.05 -0.08 | 0.03 0.00 | 2.70 2.68", "Hf5 | 2.41 -1.40 -0.69 | -0.07 0.03 0.06 | 0.08 0.00 | 2.71 2.68", "O2 | 0.92 -2.68 0.41 | -0.01 -0.02 0.03 | 0.01 0.00 | -1.38 -1.39", "O3 | -3.91 0.18 0.59 | -0.02 0.00 0.01 | 0.00 0.00 | -1.40 -1.40", "O4 | 1.81 0.15 -2.17 | 0.03 0.00 -0.02 | 0.00 0.00 | -1.40 -1.40", "O5 | -1.46 2.53 -1.53 | -0.01 -0.01 0.02 | 0.00 0.00 | -1.34 -1.35", "O6 | -3.42 0.12 -2.07 | 0.00 0.00 0.01 | 0.00 0.00 | -1.40 -1.41", "O7 | -1.47 0.51 2.34 | -0.01 -0.03 0.02 | 0.01 0.00 | -1.35 -1.35", "Hf6 | -3.14 1.65 1.96 | 0.01 -0.01 0.00 | 0.00 0.00 | 2.78 2.78", "O8 | 2.71 2.34 3.86 | -0.01 -0.01 -0.03 | 0.00 0.00 | -1.36 -1.36"]}, "curves_in_HSE06": {"columns": "x | Q in u½Å | the cell's energy in eV above its own minimum, of C_O–F_i(0) | of C_O–F_i(-1). Brackets mark a point that the curve leaves out, as one charge's electrons are changing their state there or before it, and a dash one that wasn't obtained.", "points": ["-1.79 | -5.14 | 2.592 | (5.981)", "-1.30 | -3.75 | 1.395 | 4.314", "-0.85 | -2.44 | 0.597 | 2.871", "-0.41 | -1.17 | 0.139 | 1.708", "0.00 | 0.00 | 0.000 | 0.880", "0.25 | 0.72 | 0.053 | 0.501", "0.50 | 1.44 | 0.211 | 0.225", "0.75 | 2.16 | 0.476 | 0.057", "1.00 | 2.88 | 0.846 | 0.000", "1.39 | 4.01 | 1.635 | 0.144", "1.80 | 5.18 | (2.630) | 0.606", "2.21 | 6.37 | – | 1.406", "2.64 | 7.59 | – | 2.606"]}, "host_crystal": {"primitive_cell_Å": ["5.1136 0.0000 -0.0068", "0.0000 5.1816 0.0000", "-0.8647 0.0000 5.2237"], "supercell_matrix": [[-1, 2, -1], [1, 2, 1], [2, -1, -1]], "nearest_image_Å": 12.4, "means_over_directions_in_r²SCAN": {"optical_permittivity": 4.55, "static_permittivity": 17.6, "mean_longitudinal_optical_phonon_meV": 83}, "masses_of_one_band_and_valley_in_HSE06": {"electron": {"density_of_states": 1.6, "harmonic_mean": 1.3}, "hole": {"density_of_states": 3.1, "harmonic_mean": 2.7}}}, "notes_on_the_results": {"notes_with_values_in_HSE06_unless_they_name_another_method": ["This C_O–F_i(0) lies 0.74 eV above the lowest that was found at that charge, which lies on site 2 of O's 2 kinds (3 Hf at a mean 2.08 Å in the crystal). The level between the two charges' lowest states, which needs a change of site, is at 3.44 eV from the valence band's edge.", "The search for starts, in HSE06 or r²SCAN, met a state well under its own lowest C_O–F_i(0), at this charge or another, in which the host had rearranged further or another defect had formed. That state wasn't taken as a start."]}, "run_times": ["HSE06 relaxation and search for lower electronic states in our DFT code, 4 runs (145 atoms): 34 to 40 s each on one H100.", "HSE06 in our DFT code: both charges' relaxations, the points of both curves, and the searches for lower electronic states (145 atoms): 332 s on one H100.", "HSE06 relaxation of the perfect supercell, and band edges in the primitive cell, in our DFT code (144 atoms): 19 s on one H200.", "HSE06 electron–phonon couplings with the band edges in our DFT code (145 atoms): 163 s on one H100.", "DD-r²SCAN in our DFT code: both charges' relaxations, the points of both curves, and the searches for lower electronic states (145 atoms): 397 s on one H100.", "DD-r²SCAN relaxation of the perfect supercell, and band edges in the primitive cell, in our DFT code (144 atoms): 26 s on one H200.", "HISS in our DFT code: both charges' relaxations, the points of both curves, and the searches for lower electronic states (145 atoms): 339 s on one H100.", "HISS relaxation of the perfect supercell, and band edges in the primitive cell, in our DFT code (144 atoms): 49 s on one H200.", "r²SCAN in our DFT code: both charges' relaxations, the points of both curves, and the searches for lower electronic states (145 atoms): 1,500 s on 32 vCPUs (AMD EPYC 9755).", "r²SCAN relaxation of the perfect supercell, and band edges in the primitive cell, in our DFT code (144 atoms): 21 s on 32 vCPUs (AMD EPYC)."]}